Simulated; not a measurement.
{"fragment": "cyclo[C(CH2CH3)(SiCl)CHCHCHCH]", "formula": "SiC7H9Cl", "face": "NiSi(010)", "about": "Part of a network of reactions for the thermal atomic layer deposition of NiSi on itself. The slab was cut from the crystal at rev-vdW-DF2's lattice (a = 5.156, b = 3.364, c = 5.600 Å), and is 6.7 Å thick, with its lowest 40% of atoms held and Ni and Si outermost. In rev-vdW-DF2 its surface energy is 16% above that of the lowest face that was tried, (111), at chemical potentials midway between those of the film's equilibria with its two neighbouring solids. In rev-vdW-DF2's tests of this slab with Cl, CO and an adatom, a finer k-mesh than the energies' moved an energy of adsorption by up to 0.01 eV (0.9%), a wider cell (where the site was the same) by 0.05 eV (3.9%), and more held layers by 0.03 eV (2.3%), where the percentages are of those energies' mean size. Large adsorbates in the wide cell also shift the top atoms sideways, by up to 0.5 Å, which those tests don't cover. ", "method": "Plane-wave PAW DFT. rev-vdW-DF2 made the structures and vibrations, from starts that learned potentials proposed, and r²SCAN+rVV10, optB88-vdW and RPBE are single points on those structures. optB88-vdW is close kin to rev-vdW-DF2, so their agreement shows little, and RPBE has no dispersion, so it binds large fragments too weakly. A star marks what is adsorbed. Each fragment is alone in its cell on a clean face, where a film that grows is crowded and rough. Energies are electronic, with no zero-point energy unless they say so. The slab is Ni40Si40, with its lowest 32 atoms held, in a cell of 1.16 nm² by 25 Å, with a dipole correction. Its k-mesh is 2×2 shifted for structures and 3×3 shifted for energies, which are extrapolated from a Gaussian smearing of 0.2 eV. Each energy had a search for lower electronic states. rev-vdW-DF2's also tested for a magnet, and the other methods have spin only where it found one. Free molecules and solids were relaxed in rev-vdW-DF2 too, in cells and meshes of their own, and each method has one cutoff for them and the slab. Atoms count as bonded within 1.22 times the sum of their covalent radii plus 0.1 Å, and hollows of different stacking aren't told apart. Wavenumbers are with the slab held still, so by the reduced mass the stretch of a bond to one of its atoms is too low, by up to about half where that atom is much the lighter.", "search": "The learned potential PET-MAD relaxed 112 starts, which were made by docking it at random sites. It then tried 96 changes to the lowest. Another learned potential relaxed 144 more starts. DFT relaxed 5 of the proposed structures.", "known_errors": ["Against 9 binding energies of H, O and small molecules on Ru, Rh and Ir, derived from measurements, the mean absolute error was 0.33 eV (29% of the mean size) in rev-vdW-DF2, 0.49 (43%) in r²SCAN+rVV10, 0.33 (29%) in optB88-vdW and 0.29 (25%) in RPBE. In rev-vdW-DF2, all of them were too strong. RPBE's error is mostly that of NH₃ and two alkanes, which it binds too weakly or not at all. In rev-vdW-DF2, 7 differences between them of over 0.2 eV (0.61 on average) were 25% off, and 100% had the right sign. So rev-vdW-DF2 missed our pass mark (0.2 eV and 25%, with differences under 50% off and 85% right in sign). Trends between faces are barely tested. No measured case had a halogen, a precursor or a large ligand, or was on Mo or a compound.", "A random 75 early fragments were searched again, about three times as hard and from another seed. In rev-vdW-DF2 that found a state over 0.1 eV lower (3% of a mean formation energy) in 6 of them, by at most 0.8 eV. The larger ones among them had had about 50 to 65 starts on PET-MAD, where later ones have 112."], "first_starts_that_became_something_else_on_PET-MAD": {"[CH3][CH2][C]12[CH][CH][CH][CH]1[Si]2[Cl]*": 13, "cyclo[C(CH2CH3)CH(SiCl)CHCHCH]*": 10, "cyclo[C(CH2CH3)(Si)CHCHCHCH]* + Cl*": 5, "cyclo[C(CH2CH3)CH(Si)CHCHCH]* + Cl*": 1, "others": 1}, "formation_energy_eV": {"reaction": "7 CH4(g) + SiH4(g) + HCl(g) → cyclo[C(CH2CH3)(SiCl)CHCHCHCH]* + 12 H2(g)", "rev-vdW-DF2": 3.84, "r²SCAN+rVV10": 4.37, "optB88-vdW": 3.89, "RPBE": 6.69, "range": "2.85 eV, 61% of their mean size (0.53 eV without RPBE)", "signs": "agree"}, "in_rev-vdW-DF2": {"bonded": "Si to 1 Ni and 2 Si; C to 1 Ni; C to 1 Si (×2)", "bonds_to_the_slab_Å": {"Si9–Ni(s)": [2.34], "Si9–Si(s)": [2.35, 2.72], "C13–Ni(s)": [2.18], "C15–Si(s)": [1.93], "C17–Si(s)": [1.92]}, "own_bonds_Å": {"C1–C5": 1.53, "C5–C8": 1.56, "C8–Si9": 1.98, "Si9–Cl10": 2.13, "C8–C11": 1.52, "C11–C13": 1.38, "C13–C15": 1.52, "C8–C17": 1.56, "C15–C17": 1.54}, "bader_charge_e": -1.14, "bader_charges_e": {"C1": 0.03, "C5": 0.05, "C8": -0.54, "Si9": 1.32, "Cl10": -0.74, "C11": -0.08, "C13": -0.13, "C15": -0.58, "C17": -0.61}, "work_function_eV": {"clean": 5.01, "with_it": 4.52}, "d_band_centre_of_the_bonded_atoms_when_clean_eV": -1.77, "largest_move_of_a_slab_atom_Å": 0.33, "poses_and_their_eV_above_it_on_the_structures_mesh": [["Si to 1 Ni and 2 Si; C to 1 Ni; C to 1 Si (×2)", 0.0], ["Si to 1 Ni and 2 Si; C to 1 Si (×2); C to 1 Ni", 0.01], ["Si to 2 Ni; C to 1 Si (×2); C to 1 Ni (×2)", 0.06], ["Si to 2 Ni and 1 Si; C to 1 Si (×2)", 0.12]], "structure_Å": "C1 0.00 0.00 4.37; H2 -0.55 0.81 3.87; H3 -0.50 -0.95 4.12; H4 -0.10 0.15 5.46; C5 1.48 -0.01 3.99; H6 1.97 -0.89 4.44; H7 1.98 0.87 4.40; C8 1.76 -0.07 2.45; Si9 1.05 1.54 1.53; Cl10 0.85 3.08 3.00; C11 3.24 -0.36 2.29; H12 4.00 0.35 2.62; C13 3.47 -1.71 2.13; H14 4.39 -2.22 2.41; C15 2.18 -2.45 1.81; H16 1.95 -3.28 2.49; C17 1.12 -1.32 1.79; H18 0.20 -1.63 2.31; Si(s) 2.71 2.20 0.01; Si(s) 0.47 -0.69 0.10; Ni(s) -0.75 1.23 0.07; Ni(s) 4.21 -1.15 0.15; Si(s) 2.70 -2.95 0.02"}, "run_times": ["a search for a fragment's poses with the learned potential PET-MAD (98 atoms): 1,211 s on 16 vCPUs (Intel Xeon).", "relaxations with a learned potential, and not DFT (98 atoms): 19 s on one shared H100.", "rev-vdW-DF2 relaxation of a slab, 6 runs (80 to 98 atoms): 40 to 386 s each on 16 vCPUs (AMD EPYC, Intel Xeon).", "rev-vdW-DF2 single point on a slab, with a search for lower electronic states, 3 runs (80 to 98 atoms): 38 to 693 s each on 16 vCPUs (Intel Xeon).", "r²SCAN+rVV10 single point on a slab, with a search for lower electronic states, 2 runs (80 to 98 atoms): 272 to 477 s each on 16 vCPUs (Intel Xeon).", "optB88-vdW single point on a slab, with a search for lower electronic states, 2 runs (80 to 98 atoms): 35 to 74 s each on 16 vCPUs (AMD EPYC, Intel Xeon).", "RPBE single point on a slab, with a search for lower electronic states, 2 runs (80 to 98 atoms): 28 to 141 s each on 16 vCPUs (AMD EPYC, Intel Xeon).", "rev-vdW-DF2 force constants of an adsorbate by finite differences in the DFT code, 3 runs (98 atoms): 479 to 1,339 s each on 16 vCPUs (AMD EPYC, Intel Xeon)."]}